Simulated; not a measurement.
{"formula": "Y2H4Se", "space_group": "R-3m", "property": "refractive index and optical absorption", "method": {"name": "r²SCAN by independent particles, moved to HSE06's gap, without excitons, local fields, phonons or spin–orbit coupling", "program": "dft", "known_error": "In our tests on 54 crystals with direct gaps over 1.2 eV, it missed the refractive index measured below the gap by 3% on average, while Abbe numbers were about a quarter too high, and absorption near the edge was often only half the measured."}, "notes": ["The onsets share the error of HSE06's gap. In our tests on 150 semiconductors to which it gave 1 to 4 eV, HSE06 missed the measured gap by 0.3 eV on average, and was up to about 1 eV too narrow in ionic ones.", "The remaining notes are on the crystal's structure and ground state.", "The gap in r²SCAN is typically 20 to 30% too narrow, by our tests."], "values": {"refractive_index_at_long_wavelengths": 2.62, "electronic_permittivity": 6.87, "refractive_index_at_589_nm": 2.95, "refractive_index_at_589_nm_by_polarisation": {"across c": 3.06, "along c": 2.72}, "birefringence_at_long_wavelengths": 0.121, "birefringence_at_589_nm": 0.344, "abbe_number": null, "onset_of_direct_absorption_at_1_per_μm_eV": 2.21, "onset_above_band_gap_eV": 0.29, "onset_of_direct_absorption_at_10_per_μm_eV": 3.01, "direct_absorption_at_589_nm_per_μm": 0, "efficiency_of_an_ideal_solar_cell_0.5_μm_thick_by_direct_absorption_percent": 15.4}, "structure": {"cell": {"a": 3.765, "c": 21.513}, "sites": [["Y", "6c", 0, 0, 0.2411], ["H", "6c", 0, 0, 0.1377], ["H", "6c", 0, 0, 0.4337], ["Se", "3a", 0, 0, 0]], "relaxed_in": "r²SCAN", "starting_structure": "a calculated one from the Alexandria database"}, "ground_state": {"method": "r²SCAN", "program": "dft", "energy_above_hull_meV_per_atom": 0, "magnetic_order": "none"}, "notes_on_the_results": {"notes": ["Every transition is moved up by 0.41 eV, which makes the least direct gap 2.21 eV, as in HSE06. The band gap in HSE06 is 1.92 eV, and without phonons nothing is absorbed between the two.", "The transition across r²SCAN's least direct gap, at Γ, is allowed: its Kane energy 2|p|²/m is 12.07 eV, as a mean over polarisations (18 across c and 0.00 along c). That is summed over the 2 transitions within about 0.03 eV of the lowest.", "Some polarisation reaches 1 per μm at 2.21 eV, and at 2.44 eV all of them do, a spread of 0.23 eV. By axis, it is first reached at 2.21 eV across c and 2.44 eV along c.", "Up to 9 eV, the mean ε₂, smoothed by 0.1 eV, has peaks of 1.8 at 2.4 eV, 12 at 5.2 eV and 11 at 6.2 eV.", "The mean index rises by 0.0631 from 656 to 486 nm, for an Abbe number of 31.0, which doesn't count, since the crystal absorbs at or near those wavelengths.", "Sunlight (AM1.5G) offers 16.6 mA/cm² above the band gap of 1.92 eV, of which a film 500 nm thick on a mirror, with no reflection at its front, absorbs 10.4 by direct transitions. With only the radiative loss of a perfect absorber with that gap, a film's efficiency would be 15.4%."]}, "run_times": {"this_property": ["HSE06 single point with band energies (7 atoms, 108 k-points, bands at 3 k-points): 9 s on 16 vCPUs (AMD EPYC).", "r²SCAN single point with independent-particle optics (7 atoms, 242 k-points, 121-point k-mesh for the optics, 52 bands, k·p interpolation between the k-points): 16 s on 4 vCPUs (AMD EPYC).", "r²SCAN single point with independent-particle optics (7 atoms, 242 k-points, 1 k-point for the optics, 21 empty bands): 6 s on 4 vCPUs (AMD EPYC).", "Together these used 3.9 vCPU-minutes."]}}